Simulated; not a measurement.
{"property": "XPS core-level shifts at a defect", "host": "monoclinic HfO₂", "formula": "HfO2", "space_group": "P2_1/c", "defect": "C on a site of O next to F on a site of O", "symbol": "C_O–F_O(-1)", "charge": -1, "series": ["Core-level shifts of C in monoclinic HfO₂", "Core-level shifts of F in monoclinic HfO₂", "Core-level shifts of the host's atoms around a guest on a site of O next to F on a site of O in monoclinic HfO₂"], "method": "Every value is calculated by DFT, and not measured, in the plane-wave PAW program VASP 6.6.1. The cell has 144 sites, on a lattice from r²SCAN in our DFT code, with one mean-value k-point, a cutoff of 410 eV and the PAW files C, F, Hf_sv_GW and O. The start is the lowest state of this charge in an earlier search of many sites, shapes and spins, in r²SCAN and HSE06. Its relaxation is in the meta-GGA r²SCAN, as a closed shell. That state's bonds, charges and core levels are used to choose at most three atoms, within 5.5 Å of the defect. On that structure, r²SCAN, the screened hybrid HSE06 and the GGA PBEsol give each one's binding energy as the difference of two total energies (ΔSCF), without and with a whole core hole. Its electron leaves the cell, the valence electrons relax, and the atoms and the other core electrons are held. The hole has no spin, and there is no spin–orbit coupling. Such an energy holds a constant of the PAW file, so only its shift is given, from a reference in the same supercell. Our own code aligns each cell with the perfect one by its far atoms' core levels, and takes out the potential of a charged defect's images, as Kumagai and Oba's point charges (Phys. Rev. B 89, 195205) in the crystal's calculated static permittivity. Bader charges are from critic2, with the smooth valence density summed in the whole density's basins, so they can differ from all-electron ones. The warm-ups start from neutral atoms' density, which in a charged cell draws a harmless warning from VASP's mixer (BRMIX).", "definitions": "A positive shift is to a higher binding energy. It's that between two peaks of one sample, with one Fermi level, in the limit of few defects. A defect that moves the Fermi level also moves all the peaks together, which isn't counted. A charged defect's own potential is counted, with no screening by free carriers or by a nearby defect of the other sign. The initial-state part is from the Kohn–Sham core level in the ground state, and the screening part is the rest, which is negative where the electrons screen the hole better than at the reference. The final state is the one that an SCF with a closed shell reached, and there are no satellites, widths or intensities. Few atoms lie beside a dilute defect, so a shift doesn't show that its peak could be seen. A small v is a vacancy.", "lab_check": "This method missed its lab check, whose mark was a mean miss of 25%. On 36 shifts of a host's atom with one or two known bonds changed, r²SCAN's mean miss was 0.63 eV, or 56% of the measured shifts' mean size (59% in HSE06 and 52% in PBEsol). Of the 34 that were measured at 0.3 eV or more, it gave 33 the right sign and 1 almost no shift, but it gave the smaller shift of Si–H in silicon the wrong sign. All are lines of O, C, Si, Ge or As, so no metal's line was checked, and none was measured at a lone defect in a bulk crystal. They are of the same bond at a surface, at an interface or in a film, where its strain, screening and charge differ. Our shift was too large in 13 of the 14 where our defect was charged (mostly O–H), and too small in 15 of the 22 where it was neutral. On 6 shifts between two forms of a guest, mostly in heavily doped or implanted samples, r²SCAN's mean miss was 2.55 eV (89%), with every sign right. Most of that miss is from two shifts in SiO₂ between forms of opposite charge, which it made about 2.5 times too large.", "known_error": "In our tests in r²SCAN, a cell about twice as large moved 35 shifts at 16 charged defects by a mean 0.02 eV (1.5% of their mean size) and at most 0.08, and 12 shifts at 6 neutral ones by a mean 0.04 eV (6%) and at most 0.15, at a deep defect in silicon. A cutoff of 600 eV with harder PAW files for the light elements moved 20 shifts by a mean 0.01 eV (0.7%). Like atoms' core levels in the perfect cells differ by up to 0.04 eV, and mostly by under 0.01, so a shift of under 0.1 eV means little. Searching 61 defects again, with three times the random moves, found a lower state at 7 of their 183 stable charges (4%).", "notes": ["In our tests on a few gas molecules, this PAW file for Hf, with its frozen core, made Hf 4f shifts from the HfO₂ molecule's line about 0.3 eV (19%) larger than all-electron ΔSCF's in PySCF."], "lines": [{"line": "C 1s", "atom": "C1", "which": "the defect's own C", "neighbours_in_r²SCAN": "4 Hf at 2.11 to 2.14 Å, 1 F at 2.60 Å and 2 O at 2.68 to 2.73 Å", "Bader_charge_in_r²SCAN_e": -1.84, "against": "the line of C_i(+4) in the same crystal", "shift_eV": {"r²SCAN": -12.06, "HSE06": -12.19, "PBEsol": -11.33}, "agreement_between_methods": "The three methods agree on the sign. They span 0.86 eV, or 7% of their mean size.", "parts_in_r²SCAN_eV": {"initial_state": -10.58, "screening": -1.48}, "alignment_and_images_included_in_r²SCAN_eV": -0.95, "reference_sites_in_r²SCAN": [{"neighbours": "4 O at 1.39 to 1.43 Å and 4 Hf at 2.61 to 2.81 Å", "Bader_charge_e": 2.1}]}, {"line": "F 1s", "atom": "F2", "which": "the defect's own F", "neighbours_in_r²SCAN": "3 Hf at 2.08 to 2.34 Å, 3 O at 2.54 to 2.68 Å and 1 C at 2.60 Å", "Bader_charge_in_r²SCAN_e": -0.79, "against": "the line of F_O(+1) in the same crystal", "shift_eV": {"r²SCAN": -0.96, "HSE06": -0.99, "PBEsol": -0.9}, "agreement_between_methods": "The three methods agree on the sign. They span 0.09 eV, or 9% of their mean size.", "parts_in_r²SCAN_eV": {"initial_state": -0.85, "screening": -0.11}, "alignment_and_images_included_in_r²SCAN_eV": -0.37, "reference_sites_in_r²SCAN": [{"neighbours": "3 Hf at 2.15 to 2.28 Å and 6 O at 2.48 to 2.77 Å", "Bader_charge_e": -0.79}]}, {"line": "Hf 4f", "atom": "Hf4", "which": "the Hf whose bonds the defect changes most, or one of several such, which is on or near a site of its own, 2.1 Å from the nearest part of the defect", "neighbours_in_r²SCAN": "5 O at 2.06 to 2.26 Å, 1 C at 2.11 Å and 1 F at 2.34 Å", "Bader_charge_in_r²SCAN_e": 2.49, "against": "the line of Hf in the perfect crystal", "shift_eV": {"r²SCAN": -1.05, "HSE06": -1.08, "PBEsol": -0.95}, "agreement_between_methods": "The three methods agree on the sign. They span 0.13 eV, or 13% of their mean size.", "parts_in_r²SCAN_eV": {"initial_state": -0.74, "screening": -0.31}, "alignment_and_images_included_in_r²SCAN_eV": -0.17, "reference_sites_in_r²SCAN": [{"neighbours": "7 O at 2.04 to 2.25 Å", "Bader_charge_e": 2.65}]}], "structure_in_r²SCAN": {"shape": "One C lies on a 4-fold site of O, with 4 Hf at 2.11 to 2.14 Å, 1 F at 2.60 Å and 2 O at 2.68 to 2.73 Å. One F lies on a 3-fold site of O, with 3 Hf at 2.08 to 2.34 Å, 3 O at 2.54 to 2.68 Å and 1 C at 2.60 Å. Those two atoms are 2.60 Å apart. The site of O that holds C is of kind 1 of 2, which has 4 Hf at 2.14 to 2.25 Å in the perfect crystal. The site of O that holds F is of kind 2 of 2, which has 3 Hf at 2.04 to 2.14 Å in the perfect crystal.", "largest_force_eV_per_Å": 0.03, "triplet_above_the_closed_shell_at_this_structure_and_k_point_eV": 3.46, "nearest_and_most_shifted_atoms": {"columns": "atom, x, y and z (Å from the defect's middle), Bader charge (e), and initial-state shift (eV; C 1s, F 1s, Hf 4f and O 1s) from its own site in the perfect crystal, or for one of the defect's own atoms from its reference", "rows": ["C1 1.211 0.186 0.438 -1.84 -10.58", "F2 -1.210 -0.186 -0.438 -0.79 -0.85", "Hf3 -2.845 -1.444 -0.705 +2.64 -0.02", "Hf4 -0.193 -0.937 1.535 +2.49 -0.74", "Hf5 1.924 1.613 1.853 +2.51 -0.79", "Hf6 2.318 -1.282 -0.653 +2.53 -0.77", "Hf7 0.288 1.286 -1.151 +2.52 -0.62", "O8 -1.982 -2.033 1.122 -1.30 -0.26", "O9 -1.545 2.291 -1.386 -1.30 -0.26", "O10 0.818 2.830 0.236 -1.34 -0.35", "O11 -0.594 0.495 -2.960 -1.30 -0.19", "O12 1.805 0.118 -2.226 -1.35 -0.34", "O13 -3.392 0.072 -2.100 -1.35 -0.08", "O14 -1.467 0.532 2.215 -1.30 -0.27", "O15 0.865 0.093 3.177 -1.34 -0.20", "O16 0.796 -2.570 0.318 -1.35 -0.35", "O17 3.556 -2.903 -1.415 -1.30 -0.48"]}, "references": {"C_i(+4)": "One C lies between the sites, with 4 O at 1.39 to 1.43 Å and 4 Hf at 2.61 to 2.81 Å. Of the host's other atoms, these have drawn apart: Hf–O from 2.14 to 2.90 Å, O–Hf from 2.16 to 2.97 Å and Hf–O from 2.14 to 2.81 Å.", "F_O(+1)": "One F lies on a 3-fold site of O, with 3 Hf at 2.15 to 2.28 Å and 6 O at 2.48 to 2.77 Å. The site of O that holds F is of kind 2 of 2, which has 3 Hf at 2.04 to 2.14 Å in the perfect crystal."}, "primitive_cell_Å": ["5.1136 0.0000 -0.0068", "0.0000 5.1816 0.0000", "-0.8647 0.0000 5.2237"], "supercell_matrix": [[-1, 2, -1], [1, 2, 1], [2, -1, -1]], "nearest_image_Å": 12.4}, "run_times": ["r²SCAN relaxation in VASP, with core levels and a triplet's single point, 2 runs (144 to 145 atoms): 564 to 997 s each on 16 vCPUs (AMD EPYC).", "r²SCAN relaxation of the perfect cell in VASP, with core levels and Bader charges (144 atoms): 341 s on 16 vCPUs (AMD EPYC).", "r²SCAN relaxation in VASP, with core levels, a triplet's single point and Bader charges (144 atoms): 707 s on 16 vCPUs (AMD EPYC).", "r²SCAN single point in VASP, and its Bader charges in critic2, 4 runs (144 to 145 atoms): 246 to 326 s each on 16 vCPUs (AMD EPYC, Intel Xeon).", "r²SCAN single points without a core hole and with each, in VASP, from a semilocal warm-up, 5 runs (144 to 145 atoms): 415 to 1,362 s each on 16 vCPUs (AMD EPYC).", "HSE06 single point without a core hole, in VASP, from a semilocal warm-up, 4 runs (144 to 145 atoms): 1,056 to 2,085 s each on 16 vCPUs (AMD EPYC, Intel Xeon).", "HSE06 single point with a core hole, in VASP, from a semilocal warm-up, 8 runs (144 to 145 atoms): 1,254 to 2,100 s each on 16 vCPUs (AMD EPYC, Intel Xeon).", "PBEsol single points without a core hole and with each, in VASP, from a semilocal warm-up, 5 runs (144 to 145 atoms): 272 to 601 s each on 16 vCPUs (AMD EPYC).", "PBEsol single point without a core hole, in VASP, from a semilocal warm-up (144 atoms): 222 s on 16 vCPUs (AMD EPYC)."]}